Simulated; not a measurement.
{"formula": "NbCo2", "space_group": "I4_1/amd", "property": "relaxed structure and ground state", "method": {"name": "HSEsol", "program": "dft", "in_general": "The crystal is relaxed with density functional theory in a plane-wave PAW code, using HSEsol, a hybrid of PBEsol with a quarter of exact exchange at short range, with spin. DFT starts from a learned potential's guess (PET-MAD or PET-OMat) where that lies near the starting structure, and from the starting structure too where the guess goes far. A few collinear magnetic orders are tried wherever a moment survives, and the relaxation keeps the starting symmetry unless such an order lowers it. All this is at 0 K, for perfectly ordered crystals, without zero-point energy, spin–orbit coupling, a Hubbard U or long-range dispersion forces. Here r²SCAN relaxes each crystal first and searches its magnetic orders. HSEsol then relaxes it again on a coarser k-mesh, and its energy is corrected to the usual mesh by the change that r²SCAN shows between the two. In HSE06, where we tested it, that leaves an error of about 2 meV per atom in an insulator, and up to 20 in a metal. Where both functionals give a crystal no moments and a gap of over 0.15 eV, and r²SCAN shows that the coarser mesh displaces its structure, that is corrected in the same way.", "caveats": ["In a magnetic alloy or element, HSEsol has several states of the d orbitals, and one of lower symmetry may lie below this one. In our tests in HSE06 one did in four of eight such metals, by 0.04 to 0.21 eV per atom. Opposed spins can themselves lower the symmetry and reach such a state, so the difference between the two orders may be off by as much.", "The hcp Co that was compared keeps the crystal's symmetry. In our tests in HSE06, a state of its d orbitals with lower symmetry lay up to 0.11 eV per atom below that, though still above fcc Co.", "HSEsol keeps HSE06's screening length, which HSE06's authors chose partly by its agreement with 13 solids' measured band gaps."]}, "notes": ["In a magnetic alloy or element, HSEsol has several states of the d orbitals, and one of lower symmetry may lie below this one. In our tests in HSE06 one did in four of eight such metals, by 0.04 to 0.21 eV per atom. Opposed spins can themselves lower the symmetry and reach such a state, so the difference between the two orders may be off by as much.", "HSEsol began from r²SCAN's result, and ran on a coarser k-mesh. Its energy is corrected to the usual mesh by the change that r²SCAN shows between the two, which in a metal leaves it uncertain by 5 to 20 meV per atom.", "The hcp Co that was compared keeps the crystal's symmetry. In our tests in HSE06, a state of its d orbitals with lower symmetry lay up to 0.11 eV per atom below that, though still above fcc Co."], "values": {"volume_Å3_per_atom": 13.21, "density_g_per_cm3": 8.83, "formation_energy_eV_per_atom": 0.033, "band_gap_eV": 0.0, "magnetic_order": "antiferromagnetic", "net_spin_moment_μB_per_formula_unit": 0.0, "largest_atomic_spin_moment_μB": 1.91}, "structure": {"origin_choice": 2, "cell": {"a": 4.615, "c": 7.444}, "sites": [["Nb", "4a", 0, 0.75, 0.125], ["Co", "8d", 0, 0, 0.5]], "relaxed_in": "HSEsol", "starting_structure": "a measured one from the Crystallography Open Database", "before_relaxation": {"space_group": "Fd-3m", "origin_choice": 2, "cell": {"a": 6.774}, "sites": [["Nb", "8a", 0.125, 0.125, 0.125], ["Co", "16d", 0.5, 0.5, 0.5]]}}, "measured": ["Measured at an unlisted temperature, in space group Fd-3m: a = 6.774 Å (Pargeter and Hume-Rothery, Journal of the Less-Common Metals 12, 366, 1967; COD 1525052). The relaxed volume is 2.0% larger. The relaxed crystal is less symmetric than the measured one: its cell's shape differs by strains of up to 8.8%."], "notes_on_the_results": {"notes": ["Relaxed NbCo₂: space group I4_1/amd, 6 atoms in the primitive cell, 13.21 Å³ per atom, 8.83 g/cm³", "The crystal began in space group Fd-3m with 6 atoms in the primitive cell, and lost some of that symmetry.", "Neighbours: Nb has 12 Co (8 at 2.74 and 4 at 3.02 Å) and 4 Nb at 2.96 Å. Co has 6 Co (2 at 2.31 and 4 at 2.47 Å) and 6 Nb (4 at 2.74 and 2 at 3.02 Å) [icosahedron].", "Formation energy: 0.033 eV per atom, from bcc Nb (space group Im-3m) and ferromagnetic fcc Co (space group Fm-3m; HSEsol puts this form 172 meV per atom lower than hcp Co).", "Magnetism: undecided, since HSEsol can't rank its best parallel and opposed orders. The results here are for the one that is antiferromagnetic, with no net moment. Spins are parallel out to 2.31 Å, and opposed in all of the Co–Co pairs at 2.47 Å. The spins form alternating (001) layers, 1.9 Å apart. The moments within atomic spheres, whose radii are about 0.4 of each atom's shortest bond and so grow with it, are Co ±1.91 μB. r²SCAN searched the magnetic orders from six collinear starts, and its best with opposed spins was then relaxed in HSEsol, as were parallel spins. In HSEsol it lies 13.4 meV per Co below them, give or take 30 on these k-meshes, which is too little to rank them. The order that can't be ranked against this one has a net moment. In r²SCAN itself, the best order with opposed spins lies 67 meV per Co above parallel spins.", "r²SCAN had relaxed the crystal to 12.97 Å³ per atom.", "Band gap (HSEsol): none, so it is a metal."]}, "run_times": {"this_calculation": ["r²SCAN single point, 15 runs: from 3 s (6 atoms, 432 k-points, light settings) to 37 s (12 atoms, 784 k-points, spin-polarised) on 4 vCPUs, summing to 3.5 min.", "r²SCAN relaxation, 2 runs (spin-polarised): 6 s (6 atoms, 8×8×8 k-mesh, 5 steps) and 75 s (12 atoms, 256 k-points, 7 steps) on 4 vCPUs.", "r²SCAN relaxation (6 atoms, 8×8×8 k-mesh, spin-polarised, 8 steps): 12 s on 16 vCPUs (AMD EPYC).", "HSEsol single point, 6 runs (6 atoms, 6×6×6 k-mesh, spin-polarised): 30 s to 8.8 min each on 16 vCPUs, summing to 16 min.", "HSEsol relaxation, 2 runs (6 atoms, 6×6×6 k-mesh, spin-polarised): 71 s (3 steps) and 16 min (5 steps) on 16 vCPUs.", "Together these used 9.2 vCPU-hours."]}}